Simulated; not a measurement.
{"formula": "YOF", "space_group": "Pnma", "property": "point defect", "of": {"defect": "C on O's site"}, "method": {"name": "r²SCAN supercell at one k-point, searched from several starting structures in PBEsol, relaxed in VASP, given its energies by single points in our DFT code, corrected for its size, and set against HSE06's band edges", "program": "VASP 6.6.1 for the supercells' structures, with our DFT code for their energies, our DFT code for the band edges and the permittivity, our DFT code for the search for higher spins, and pydefect 0.10.1 for the correction", "known_error": "Twenty-four acceptors' levels were 0.26 eV from measured ones on average, and mostly too deep; formation energies were 0.5 eV off for Schottky and Frenkel pairs, nearly all in halides, and a like calculation of neutral oxygen vacancies was 0.8 eV off. All those tests but the oxygen vacancies' had VASP's energies for the supercells, and not our DFT code's. For those energies the cells weren't relaxed again in our DFT code, which would usually change the energies only slightly. A capture's relaxation and emission peak are more sensitive to that."}, "notes": ["Charges from +4 to −2 were calculated, in a supercell of 96 atoms whose images lie 11.0 Å apart. There, at one mean-value k-point, away from Γ, VASP relaxed 22 defect structures with PBEsol, and then, with r²SCAN, the best at each charge that the defect held. A relaxation stops, often at its first step in the second functional, once it is predicted to gain under 4 meV more in the first or 8 meV in the second, and that gain is counted. One that runs out of steps may have up to 50 meV left. The size correction (after Kumagai and Oba) uses a static permittivity of 8.4 to 13.8 by axis.", "The remaining notes are on the crystal's structure and ground state.", "The gap in r²SCAN is typically 20 to 30% too narrow, by our tests."], "caution": "Some of these results are doubtful; see the notes after them.", "structure": {"cell": {"a": 10.961, "b": 3.697, "c": 4.064}, "sites": [["Y", "4c", 0.1014, 0.25, 0.2467], ["O", "4c", 0.0165, 0.25, 0.7449], ["F", "4c", 0.2736, 0.25, 0.5884]], "relaxed_in": "r²SCAN", "starting_structure": "a calculated one from the Alexandria database"}, "values": {"host_band_gap_eV": 6.66, "stable_charges": null, "transition_levels": [{"charges": "+4/+2", "above_valence_band_eV": 2.64, "below_conduction_band_eV": 4.02}, {"charges": "+2/+1", "above_valence_band_eV": 3.12, "below_conduction_band_eV": 3.54}, {"charges": "+1/0", "above_valence_band_eV": null, "below_conduction_band_eV": null}, {"charges": "0/-1", "above_valence_band_eV": null, "below_conduction_band_eV": null}, {"charges": "-1/-2", "above_valence_band_eV": 4.25, "below_conduction_band_eV": 2.4}], "formation_energy_with_fermi_level_at_valence_band_top_eV": {"+4": -7.79, "+3": -4.9, "+2": -2.51, "+1": null, "0": null, "-1": 7.61, "-2": 11.86}, "formation_energy_with_fermi_level_in_mid_gap_eV": null, "growth_for_these_energies": {"favours_the_defect": "most", "chemical_potentials_from_elements_at_0_K_eV": {"C": -0.2, "O": -5.91}, "in_equilibrium_with": ["solid Y₄C₇ from the Materials Project", "solid Y₂CF₂ (structure by analogy)", "solid Y₃O₂F₅ (structure by analogy)"]}, "unpaired_electrons": {"+4": 0, "+2": 2, "+1": null, "0": 0, "-1": 1, "-2": 0}}, "ground_state": {"method": "r²SCAN", "program": "our DFT code", "energy_above_hull_meV_per_atom": 19, "magnetic_order": "none"}, "notes_on_the_results": {"notes": ["Aligned by the mean electrostatic potential, HSE06's valence-band top lies 0.73 eV below r²SCAN's, and its conduction-band bottom 0.32 eV above r²SCAN's, whose gap is 5.61 eV with the supercell's settings. Unless it is said below, a deep level stays put while those edges move, so its depth changes by that edge's shift.", "The formation energies and levels are from single points in our DFT code with r²SCAN, at the same k-point, on the structures that VASP relaxed: the perfect cell's and the defect's at charges of +4, +3, +2, +1, 0, −1 and −2. The elements' energies are our DFT code's too, as the chemical potentials are. The structures, the spins, the orbitals that decide which states count and the relaxation that follows a capture are VASP's. So are r²SCAN's own gap and band edges above, and the energy by which the perfect crystal traps a carrier, which therefore compares only roughly with the energies here.", "The level (+4/+2) takes more than one electron at once (negative U), and there the charge +3 lies 0.26 eV higher.", "At a charge of −2, it has 4 Y at 2.19 Å, where O had 4 Y at 2.23 to 2.26 Å. At a charge of −1, with one unpaired electron and 78% of the atoms' spin on one C and one Y, it has 4 Y at 2.19 to 2.29 Å, where O had 4 Y at 2.23 to 2.26 Å. At a charge of +1, with one unpaired electron and 50% of the atoms' spin on one C, it has 1 O at 1.45 Å and 2 Y at 2.35 Å, where O had 4 Y at 2.23 to 2.26 Å (of which 2 Y are now 2.53 Å away), and lies 0.5 Å off the site, and one O atom has moved 0.8 Å towards the defect's site. At a charge of +2, with two unpaired electrons and 52% of the atoms' spin on one C, it has 1 O at 1.35 Å and 1 Y at 2.46 Å, where O had 4 Y at 2.23 to 2.26 Å (of which 3 Y are now 2.50 to 2.63 Å away), and lies 0.5 Å off the site, and one O atom has moved 0.9 Å towards the defect's site. At a charge of +4, it has 2 O at 1.31 Å, where O had 4 Y at 2.23 to 2.26 Å (of which 4 Y are now 2.52 to 3.15 Å away), and lies 0.7 Å off the site, and 2 O atoms have moved 0.9 to 1.2 Å towards the defect's site.", "Where a closed shell's last filled and first empty orbitals lay close in energy and were at least partly localised, our DFT code relaxed it in r²SCAN both without spin and as a triplet. For the charge of +2, where they lay 0.97 eV apart, the triplet was then relaxed in VASP too, and there it lies 0.31 eV lower than the closed shell, and so takes its place. No state with opposed spins and no net moment was sought.", "The closed shell at a charge of 0 came out unstable beside a stable open one, from whose structure it wasn't started. So a lower form or spin of it may have been missed, and its energy and levels aren't settled. That charge may be the lowest in mid-gap, so the energy there isn't settled.", "These numbers aren't settled, and are only for information. With the Fermi level at the valence-band top, the formation energy came out at 4.64 eV at a charge of 0.", "F₂ and O₂ are taken as no richer than at 1000 K and 1 bar, and all else is at 0 K. With the Fermi level near enough to the valence-band top, or less than 0.72 eV below the conduction-band bottom, its energy is below zero, so it would form until it had pushed the Fermi level back.", "The size correction reaches 2.4 eV, so the energy at a charge of +4 is less sure. Its structure at a charge of 0 isn't described here, and may differ by bonds that are broken or made. No charge more positive than +4 was calculated, though it may reach one, so a level may be missing, and the formation energy too high. Each charge's spin was chosen at a k-point that splits degenerate levels, and in PBEsol unless another came close there or a triplet was run as above, so a higher one may be the true one. Only the nearest neighbours are listed, so longer bonds may be left out. HSE06 often makes so wide a gap too narrow, by a few tenths of an eV or, in the widest, by over 2 eV, so levels may lie further from one edge or both than is given, and one just inside the true gap may be missed. The edges' error also passes into the formation energies of charged states, and of those with a shallow or localised carrier.", "With two or more holes, this defect may have a lower structure than the search found, since the atoms around it can then bond or move in more ways than were tried. So the values that this is likeliest to change aren't given, and the others are for the structures that were found.", "The remaining notes are on the crystal's structure and ground state.", "The crystal lies 19 meV per atom above another structure of this formula, a measured one (COD 2106385) in space group R-3m."]}, "run_times": {"this_property": ["Our DFT code, r²SCAN single point (12 atoms, 60 k-points): 7 s on 4 vCPUs (AMD EPYC).", "Our DFT code, HSE06 single point (12 atoms, 36 k-points): 25 s on 16 vCPUs (AMD EPYC).", "Our DFT code, r²SCAN single point with band energies (12 atoms, 120 k-points, bands at 4 k-points): 13 s on 4 vCPUs (AMD EPYC).", "Our DFT code, r²SCAN DFPT Γ-point phonons, permittivity and Born charges with their ground state (12 atoms, 60 k-points, further k-points of its own for the field's response): 19 s on 16 vCPUs (AMD EPYC).", "pydefect, finite-size charge corrections, 29 runs: 2 to 4 s each on 4 vCPUs, summing to 79 s.", "Our DFT code, r²SCAN relaxation of a supercell's atoms, to compare its spins, 2 runs (96 atoms, 1 k-point): 82 s (2 steps) and 8.2 min (spin-polarised, 6 steps) on 4 vCPUs (Intel Xeon).", "Our DFT code, r²SCAN single point, 8 runs (96 atoms, 1 k-point): from 34 s to 2.7 min (spin-polarised, charged cell) on 4 vCPUs (Intel Xeon), summing to 11 min.", "Its runs, timed or not, include those on the perfect crystal, and any on an element, but not those behind its hull of competing phases."]}}